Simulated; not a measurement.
{"formula": "Na2S", "space_group": "Fm-3m", "property": "point defect", "of": {"defect": "Ni on Na's site"}, "method": {"name": "HSE06 supercell at one k-point, with the atoms held where r²SCAN left them after a search in PBEsol, and corrected for its size", "program": "VASP 6.6.1, with our DFT code for the band gap and the permittivities, and pydefect 0.10.1 for the correction", "known_error": "Twelve levels of V to Ni in five semiconductors, none an oxide or halide, lay 0.2 eV too near the valence band on average and up to 0.75."}, "notes": ["VASP then ran HSE06 on four of the defect's structures and on the perfect cell, with the atoms held. Those are the states that were stable in r²SCAN or might become so, with any other spin that lay lowest in PBEsol but that neither of the two could hold, and the hybrid hasn't tested any other charge. The valence-band top is the perfect cell's highest level, moved by r²SCAN's step from its k-point to the true top, and the gap of 3.5 eV is HSE06's by our DFT code.", "Where Ni has a partly filled d or f shell, its levels are less sure, since its structures and spins come from semilocal functionals, and a hybrid too can misplace such a shell.", "Only the nearest neighbours are listed, so longer bonds may be left out.", "The remaining notes are on the crystal's structure and ground state.", "The gap in r²SCAN is typically 20 to 30% too narrow, by our tests."], "caution": "Some of these results are doubtful; see the notes after them.", "structure": {"cell": {"a": 6.509}, "sites": [["Na", "8c", 0.25, 0.25, 0.25], ["S", "4a", 0, 0, 0]], "relaxed_in": "r²SCAN", "starting_structure": "a measured one from the Crystallography Open Database"}, "values": {"host_band_gap_eV": 3.53, "stable_charges": [1, 0], "transition_levels": [{"charges": "+1/0", "above_valence_band_eV": 1.81, "below_conduction_band_eV": 1.72}]}, "ground_state": {"method": "r²SCAN", "program": "our DFT code", "energy_above_hull_meV_per_atom": 0, "magnetic_order": "none"}, "notes_on_the_results": {"notes": ["Charges from +3 to −1 were calculated, in a supercell of 48 atoms whose images lie 11.3 Å apart. There, at one mean-value k-point, away from Γ, VASP relaxed 30 defect structures with PBEsol, and then, with r²SCAN, the best at each charge that the defect held. A relaxation stops, often at its first step in the second functional, once it is predicted to gain under 4 meV more in the first or 8 meV in the second, and that gain is counted. One that runs out of steps may have up to 50 meV left. The size correction (after Kumagai and Oba) uses a static permittivity of 6.2.", "As the Fermi level rises through the gap, the defect's charge goes from +1 to 0. (+1/0) lies 1.81 eV above the valence-band top and 1.72 eV below the conduction-band bottom. No negative state was found to be stable in the gap (though the crossing (0/−1) lies only 0.37 eV inside the conduction band).", "Counting from the valence-band top, the study from r²SCAN's energies, in the same gap, has (+2/+1) at 0.17 eV; (+1/0) at 1.84 eV; (0/−1) at 3.40 eV.", "At a charge of +1, with two unpaired electrons and 92% of the atoms' spin on one Ni, it has 4 S at 2.41 to 2.62 Å and 6 Na at 3.31 Å, where Na had 4 S at 2.82 Å and 6 Na at 3.25 Å. At a charge of 0, with one unpaired electron and 98% of the atoms' spin on one Ni, it has 3 S at 2.36 to 2.41 Å and 3 Na at 2.94 to 3.00 Å, where Na had 4 S at 2.82 Å and 6 Na at 3.25 Å (of which 3 Na are now 3.53 to 3.57 Å away and 1 S is now 3.94 Å away), and lies 0.9 Å off the site.", "HSE06 often makes so wide a gap too narrow, by a few tenths of an eV or, in the widest, by over 2 eV, so levels may lie further from one edge or both than is given, and one just inside the true gap may be missed.", "The remaining notes are on the crystal's structure and ground state.", "Learned potentials relaxed some other structures of this formula and put them higher, and DFT didn't calculate them, so one may still be lower."]}, "run_times": {"this_property": ["Our DFT code, r²SCAN single point (3 atoms, 5×5×5 k-mesh): 5 s on 4 vCPUs (AMD EPYC).", "Our DFT code, HSE06 single point with band energies (3 atoms, 4×4×4 k-mesh, bands at 1 k-point): 8 s on 16 vCPUs (AMD EPYC).", "Our DFT code, r²SCAN single point with band energies (3 atoms, 7×7×7 k-mesh, bands at 4 k-points): 5 s on 4 vCPUs (AMD EPYC).", "Our DFT code, r²SCAN DFPT Γ-point phonons, permittivity and Born charges with their ground state (3 atoms, 5×5×5 k-mesh, further k-points of its own for the field's response): 16 s on 4 vCPUs (Intel Xeon).", "pydefect, finite-size charge corrections, 33 runs: 2 to 4 s each on 4 vCPUs, summing to 87 s.", "Its runs, timed or not, include those on the perfect crystal, and the semilocal search for the defect's structures."]}}